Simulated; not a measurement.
{"material": "amorphous SiO₂/largely crystalline HfO₂ with an oxide layer of 50% Mg and 50% Nb, at 10.9×10¹⁴ cations/cm²", "family": "thinner and thicker dipole layers between amorphous silica and largely crystalline hafnia", "design": {"dopant": "Mg", "codopant": "Nb", "share": 50, "cations": 12}, "added_cations_1e14_per_cm2": {"Mg": 5.44, "Nb": 5.44}, "method": "Learned potentials made this structure. NEP89 quenched the two films, and PET-MAD relaxed them, and then, with every mass set to 25 u, melted the middle of the stack at 5000 K, held it at 3200 K for 4.5 ps, cooled it to 1400 K in 9 ps and then to 100 K, and relaxed it. r²SCAN at 500 eV (PAW, Γ point, dipole correction) then relaxed it for up to 12 steps, towards 0.12 eV/Å. Atoms tagged 0 stayed where the potentials put them, and those tagged 2 moved as one body. The undoped stacks' and crystalline oxides' values were calculated beforehand in the DFT code, with the same PAW files. A threshold shift is the vacuum step of a blank, which is the same stack with a layer of HfO₂, less this stack's. The blank's layer has as many cations as this one. What HSE06 adds to the blank is taken from a blank with eight. No cell was tested for whether bonds still join the silica to the hafnia.", "check_against_measurements": "At this dose the method failed its check. With La, Al and Y, mean shifts from the blank were 0.37 V off, where predicting no shift gives 0.29, though the three came out in the measured order. From the stack with no layer, which wasn't the check's zero, they were 0.20 V off. The measured values were interpolated or scaled from other doses, and the other elements and quantities are unchecked at this one. Measured with Mg alone, in other stacks: −0.2 V (Ritzenthaler et al., ICICDT 2015) and −0.5 V (Sato et al., VLSI Symposium 2008), both at unknown doses. No measured shift was compared for Nb.", "limits": "There is no silicon channel, gate metal or fixed charge, and the layer was put at the interface by hand. The potentials have no explicit long-range electrostatics. PET-MAD's energies favour large dipoles more than r²SCAN's do, so it probably exaggerates differences between layers. The slab's free faces can set its gap. The melt's height is fixed by an assumed volume for each oxide, which the added thickness mostly repeats.", "note": "This is one small glass. Its step scatters from glass to glass by 0.6 to 1.2 V, depending on the layer, so only the mean of many is a prediction. A state's shares are as the DFT code divides it among the atoms, and another division would give other shares.", "zero_of_the_shifts": "The blank only adds HfO₂ to HfO₂, which should shift nothing, yet its vacuum step lies 0.41 ± 0.05 V from that of the stack with no layer, for an unknown cause. So the zero of these shifts is unsure by about that much, and those from the blank were mostly more negative than the measured ones. This layer's mean shift is negative from the blank and positive from the stack with no layer, so the calculation doesn't show which way it moves a threshold.", "threshold_shift_of_all_cells_V": {"mean": -0.16, "standard_error": 0.075, "cells": 128, "mean_from_the_stack_with_no_layer": 0.25}, "r2SCAN": {"vacuum_step_hafnia_less_silica_eV": -2.23, "slab_gap_eV": 2.177, "highest_filled_state_shares": {"O": 0.95, "Si": 0.03, "Hf": 0.0, "Nb": 0.0, "Mg": 0.02}, "lowest_empty_state_shares": {"O": 0.33, "Si": 0.0, "Hf": 0.04, "Nb": 0.63, "Mg": 0.0}, "threshold_shift_V": 0.339, "largest_force_left_eV_per_angstrom": 0.127, "dopants": {"Mg": {"effective_coordination_number": 4.37, "oxygen_bond_angstrom": 2.051, "share_of_its_oxygens_on_Si": 0.32, "share_of_its_oxygens_on_Hf": 0.58}, "Nb": {"effective_coordination_number": 4.97, "oxygen_bond_angstrom": 1.948, "share_of_its_oxygens_on_Si": 0.18, "share_of_its_oxygens_on_Hf": 0.71}}, "Si_O_Si_bridges": 42, "oxygens_on_one_Si": 12, "O_O_bonds": 0}, "structure_from_the_learned_potentials": {"cell_angstrom": [10.5, 10.5, 30.0], "elements": "O Si O O O O O O Si Si O O O Si O O O Si O O Si O O O Si Si O Si Si Si Si O O O O O O Si Si O Si O Si O O O O O Si Si O O O Si O O O Si O O Si O Si O O Si Si O O O O O Hf O O O Hf O O O O O O O O O Hf O Hf O O O O O O O Hf O O O O O Hf O Hf O O O Hf O Hf Hf Hf O O O Hf O Hf Hf O O O Hf Hf O Hf O Hf O O Hf O O O Hf O Hf Hf Hf O Hf O O O O O O O O O Nb O Mg Mg Nb O O Nb O Nb O O O Nb O Mg Mg O Mg O O O O O Nb Mg", "tags": "110000110001111101010001101100011000100010010101110001001001010101101000212111222211222212122122111221111212222212121111211221222122111112122111111111111111111111111111111111111", "positions_angstrom": [[9.732, 3.854, 12.111], [0.773, 1.156, 9.336], [7.84, 9.416, 5.709], [8.157, 5.403, 7.498], [1.144, 0.239, 5.956], [3.814, 4.537, 5.696], [6.222, 8.676, 15.314], [6.755, 0.889, 9.735], [5.002, 1.686, 6.231], [2.759, 5.348, 6.659], [5.724, 2.92, 5.486], [5.719, 0.62, 15.613], [6.301, 8.862, 10.66], [2.815, 7.751, 13.013], [7.13, 4.627, 11.665], [9.168, 5.11, 16.862], [7.448, 3.324, 9.007], [8.715, 5.021, 11.526], [1.737, 1.59, 8.078], [2.465, 6.15, 13.095], [8.158, 5.497, 5.871], [0.932, 2.723, 5.758], [3.029, 6.828, 6.078], [9.085, 5.08, 9.934], [9.14, 6.958, 13.977], [9.995, 9.21, 8.761], [9.932, 8.607, 10.225], [0.59, 3.035, 11.576], [6.322, 9.556, 6.275], [4.019, 7.942, 6.693], [8.679, 4.283, 8.549], [5.324, 5.671, 10.033], [9.062, 6.326, 12.464], [1.177, 5.092, 6.558], [6.14, 9.698, 7.893], [0.122, 8.522, 5.713], [0.55, 1.884, 12.712], [4.744, 5.787, 8.555], [5.435, 4.437, 5.94], [9.903, 0.354, 8.811], [5.622, 4.449, 11.073], [5.652, 0.36, 5.615], [0.051, 3.935, 6.336], [4.518, 4.575, 12.252], [9.838, 3.474, 7.73], [5.33, 3.056, 10.285], [8.956, 8.503, 7.749], [4.43, 10.148, 10.096], [4.844, 9.213, 11.388], [6.22, 2.298, 9.143], [4.578, 7.365, 8.13], [5.369, 8.294, 5.861], [9.338, 4.465, 5.382], [8.136, 4.862, 15.609], [8.583, 6.984, 5.471], [2.973, 9.179, 6.602], [0.336, 2.583, 10.067], [1.333, 9.26, 6.56], [5.412, 1.902, 7.777], [5.015, 9.951, 12.858], [9.041, 8.372, 6.127], [2.99, 0.543, 14.782], [1.845, 1.586, 6.458], [8.816, 8.593, 13.999], [5.596, 4.886, 7.502], [3.007, 4.575, 12.801], [5.975, 9.995, 9.467], [3.397, 1.702, 6.049], [1.52, 0.318, 10.448], [3.217, 5.222, 8.242], [0.969, 8.95, 8.116], [6.674, 5.241, 5.241], [6.501, 7.725, 24.332], [8.669, 9.82, 16.742], [10.457, 5.986, 24.706], [4.75, 5.92, 16.732], [8.137, 5.959, 19.356], [9.428, 2.408, 20.96], [2.399, 9.483, 24.753], [5.204, 9.474, 24.702], [2.717, 4.227, 22.929], [10.498, 4.238, 22.742], [8.702, 0.517, 19.144], [6.897, 8.822, 20.412], [2.399, 5.977, 24.747], [7.973, 0.728, 22.941], [6.499, 0.726, 24.329], [7.645, 9.479, 24.759], [0.458, 3.922, 20.689], [0.004, 0.729, 22.745], [4.276, 2.696, 16.711], [10.449, 2.49, 24.696], [2.723, 0.728, 22.938], [1.348, 2.241, 17.158], [5.254, 7.719, 22.744], [7.976, 7.732, 22.948], [10.397, 0.628, 17.158], [4.267, 4.485, 18.972], [7.116, 7.389, 18.142], [5.247, 4.224, 22.736], [2.393, 2.482, 24.748], [7.936, 6.313, 14.883], [3.067, 0.762, 20.62], [9.342, 9.314, 20.959], [2.688, 5.926, 19.31], [0.006, 7.744, 22.753], [1.587, 7.613, 18.9], [7.97, 4.234, 22.936], [3.837, 5.976, 23.219], [7.64, 2.479, 24.747], [9.088, 5.982, 23.232], [1.25, 4.231, 24.326], [9.759, 2.309, 14.167], [5.252, 0.721, 22.741], [4.085, 9.466, 21.09], [5.202, 5.97, 24.698], [5.173, 7.748, 20.666], [1.317, 5.894, 20.811], [0.326, 7.786, 20.623], [5.404, 7.812, 17.137], [5.198, 2.477, 24.695], [9.253, 6.225, 21.034], [6.84, 2.814, 20.757], [1.255, 7.732, 24.336], [1.25, 0.731, 24.33], [3.946, 6.045, 21.038], [3.839, 9.478, 23.224], [7.645, 5.975, 24.757], [9.083, 2.483, 23.222], [1.363, 5.548, 16.885], [10.455, 9.49, 24.716], [3.834, 2.478, 23.218], [4.041, 2.473, 21.083], [9.487, 4.272, 19.254], [8.502, 3.785, 14.497], [8.076, 2.617, 19.248], [3.665, 0.524, 18.709], [6.495, 4.226, 24.324], [10.448, 0.533, 20.58], [9.092, 9.482, 23.236], [2.724, 7.73, 22.941], [5.452, 4.158, 20.638], [1.426, 2.054, 20.728], [6.278, 9.766, 18.045], [8.143, 0.863, 14.234], [3.54, 8.202, 14.407], [2.856, 3.983, 14.279], [0.137, 0.787, 15.164], [0.985, 9.211, 16.574], [6.71, 4.287, 16.116], [1.434, 9.648, 20.994], [8.006, 9.175, 19.052], [4.074, 9.377, 16.718], [0.759, 9.358, 11.297], [0.375, 7.331, 16.923], [7.815, 9.781, 15.081], [0.032, 6.792, 14.786], [6.511, 6.037, 20.582], [5.278, 4.198, 17.296], [1.514, 8.719, 12.973], [0.347, 3.879, 17.331], [9.423, 7.759, 18.902], [3.792, 8.006, 11.722], [0.467, 3.595, 15.298], [4.455, 9.927, 14.706], [1.932, 3.954, 11.748], [2.361, 9.338, 18.046], [1.392, 5.346, 14.879], [6.857, 4.365, 18.701], [2.539, 2.46, 15.5], [0.873, 0.144, 18.807], [9.353, 2.411, 17.453], [1.529, 4.2, 18.967], [6.36, 1.922, 18.192], [4.262, 7.54, 18.842], [5.156, 0.759, 17.495], [1.31, 9.757, 14.705]]}, "structure_after_r2SCAN": {"cell_angstrom": [10.5, 10.5, 30.0], "elements": "O Si O O O O O O Si Si O O O Si O O O Si O O Si O O O Si Si O Si Si Si Si O O O O O O Si Si O Si O Si O O O O O Si Si O O O Si O O O Si O O Si O Si O O Si Si O O O O O Hf O O O Hf O O O O O O O O O Hf O Hf O O O O O O O Hf O O O O O Hf O Hf O O O Hf O Hf Hf Hf O O O Hf O Hf Hf O O O Hf Hf O Hf O Hf O O Hf O O O Hf O Hf Hf Hf O Hf O O O O O O O O O Nb O Mg Mg Nb O O Nb O Nb O O O Nb O Mg Mg O Mg O O O O O Nb Mg", "tags": "110000110001111101010001101100011000100010010101110001001001010101101000212111222211222212122122111221111212222212121111211221222122111112122111111111111111111111111111111111111", "positions_angstrom": [[9.648, 3.677, 12.08], [0.781, 1.131, 9.312], [7.84, 9.416, 5.709], [8.157, 5.403, 7.498], [1.144, 0.239, 5.956], [3.814, 4.537, 5.696], [5.98, 8.526, 15.069], [6.693, 0.872, 9.776], [5.002, 1.686, 6.231], [2.759, 5.348, 6.659], [5.724, 2.92, 5.486], [5.505, 0.458, 15.336], [6.132, 8.802, 10.594], [2.65, 7.626, 12.857], [7.078, 4.556, 11.655], [8.887, 4.736, 16.61], [7.448, 3.324, 9.007], [8.671, 4.895, 11.504], [1.737, 1.59, 8.078], [2.299, 6.032, 12.976], [8.158, 5.497, 5.871], [0.932, 2.723, 5.758], [3.029, 6.828, 6.078], [9.089, 5.036, 9.943], [8.988, 6.815, 13.92], [9.995, 9.21, 8.761], [9.885, 8.613, 10.222], [0.534, 2.888, 11.552], [6.322, 9.556, 6.275], [4.019, 7.942, 6.693], [8.679, 4.283, 8.549], [5.29, 5.658, 10.049], [9.066, 6.179, 12.425], [1.177, 5.092, 6.558], [6.14, 9.698, 7.893], [0.122, 8.522, 5.713], [0.434, 1.674, 12.627], [4.744, 5.787, 8.555], [5.435, 4.437, 5.94], [9.903, 0.354, 8.811], [5.564, 4.416, 11.066], [5.652, 0.36, 5.615], [0.051, 3.935, 6.336], [4.446, 4.52, 12.248], [9.838, 3.474, 7.73], [5.29, 3.038, 10.26], [8.956, 8.503, 7.749], [4.31, 10.11, 9.908], [4.61, 9.119, 11.177], [6.214, 2.29, 9.138], [4.578, 7.365, 8.13], [5.369, 8.294, 5.861], [9.338, 4.465, 5.382], [7.83, 4.612, 15.364], [8.583, 6.984, 5.471], [2.973, 9.179, 6.602], [0.288, 2.536, 10.028], [1.333, 9.26, 6.56], [5.412, 1.902, 7.777], [4.737, 9.895, 12.622], [9.041, 8.372, 6.127], [2.702, 0.381, 14.545], [1.845, 1.586, 6.458], [8.62, 8.419, 13.872], [5.596, 4.886, 7.502], [2.925, 4.483, 12.777], [5.91, 9.991, 9.438], [3.397, 1.702, 6.049], [1.54, 0.302, 10.426], [3.217, 5.222, 8.242], [0.969, 8.95, 8.116], [6.674, 5.241, 5.241], [5.814, 7.469, 24.08], [8.422, 9.622, 16.519], [9.771, 5.731, 24.454], [4.388, 5.779, 16.408], [7.514, 5.741, 19.205], [8.793, 2.112, 20.769], [1.713, 9.227, 24.501], [4.518, 9.218, 24.45], [2.031, 3.972, 22.677], [9.812, 3.982, 22.49], [8.409, 0.247, 18.861], [6.276, 8.489, 20.108], [1.713, 5.721, 24.495], [7.287, 0.472, 22.689], [5.813, 0.47, 24.077], [6.959, 9.223, 24.507], [-0.165, 3.657, 20.496], [-0.682, 0.474, 22.494], [3.979, 2.438, 16.492], [9.763, 2.234, 24.444], [2.037, 0.472, 22.686], [1.089, 1.93, 16.889], [4.568, 7.464, 22.492], [7.29, 7.477, 22.696], [10.216, 0.35, 17.071], [3.724, 4.321, 18.611], [6.696, 7.131, 17.854], [4.56, 3.968, 22.484], [1.707, 2.226, 24.496], [7.743, 6.1, 14.705], [2.43, 0.542, 20.267], [8.658, 9.081, 20.716], [2.021, 5.598, 18.928], [-0.68, 7.488, 22.501], [1.099, 7.417, 18.735], [7.284, 3.978, 22.684], [3.151, 5.721, 22.967], [6.954, 2.223, 24.495], [8.402, 5.727, 22.98], [0.563, 3.975, 24.074], [9.49, 2.051, 13.945], [4.566, 0.465, 22.489], [3.376, 9.216, 20.802], [4.516, 5.714, 24.446], [4.5, 7.5, 20.388], [0.659, 5.59, 20.485], [-0.256, 7.513, 20.424], [5.064, 7.669, 16.82], [4.512, 2.222, 24.443], [8.585, 6.045, 20.855], [6.212, 2.633, 20.435], [0.569, 7.477, 24.084], [0.564, 0.476, 24.078], [3.285, 5.808, 20.74], [3.153, 9.222, 22.972], [6.959, 5.72, 24.505], [8.397, 2.227, 22.97], [1.15, 5.406, 16.884], [9.769, 9.235, 24.465], [3.148, 2.222, 22.966], [3.394, 2.262, 20.79], [8.808, 4.078, 19.181], [8.237, 3.513, 14.299], [7.591, 2.391, 19.066], [3.409, 0.325, 18.511], [5.809, 3.971, 24.072], [9.896, 0.262, 20.413], [8.406, 9.227, 22.984], [2.038, 7.474, 22.689], [4.752, 3.901, 20.377], [0.799, 1.842, 20.662], [5.96, 9.542, 17.753], [7.899, 0.667, 13.919], [3.457, 8.025, 14.215], [2.746, 3.929, 14.273], [-0.196, 0.575, 15.042], [0.772, 9.068, 16.511], [6.348, 4.129, 15.805], [0.705, 9.284, 20.896], [7.513, 8.926, 18.857], [3.794, 9.309, 16.448], [0.687, 9.392, 11.283], [0.046, 7.19, 16.869], [7.57, 9.634, 14.878], [-0.165, 6.675, 14.815], [5.827, 5.774, 20.312], [4.898, 4.075, 16.985], [1.339, 8.576, 12.909], [-0.01, 3.539, 17.043], [8.949, 7.522, 18.683], [3.54, 7.925, 11.508], [0.282, 3.434, 15.096], [4.226, 9.834, 14.44], [1.884, 3.768, 11.761], [2.245, 8.964, 17.921], [1.237, 5.248, 14.851], [6.325, 4.155, 18.366], [2.266, 2.261, 15.252], [0.77, 0.058, 18.804], [9.12, 2.171, 17.358], [0.947, 3.799, 18.763], [6.106, 1.624, 17.888], [3.767, 7.493, 18.467], [4.79, 0.6, 17.217], [1.06, 9.6, 14.61]]}, "run_times": ["melt and quench of 2 cells with the learned potential PET-MAD, 64 runs (177 atoms): 2,523 to 6,088 s each on 4 vCPUs (AMD EPYC, Intel Xeon).", "r²SCAN relaxation, 128 runs (177 atoms): 108 to 919 s each on 16 vCPUs (AMD EPYC, Intel Xeon).", "HSE06 single point, 4 runs (177 atoms): 481 to 632 s each on 16 vCPUs (AMD EPYC)."]}